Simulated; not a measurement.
{"formula": "Mg0.489Zn0.511Se", "space_group": "F-43m", "property": "random alloy", "of": {"alloy": "Mg1-xZnxSe", "x": 0.511}, "method": {"name": "r²SCAN+rVV10 on a special quasirandom cell of 90 atoms, at 0 K and without the entropy of mixing; the gap is HSE06's without spin–orbit coupling, self-consistent on one k-point, plus what a dense mesh adds in the end members, and with degenerate band edges averaged", "program": "The DFT code, and icet 4.0 for the arrangement", "known_error": "In our tests on 14 alloys of tetrahedral semiconductors, the gap (with spin–orbit coupling, where that was calculated) was on average 0.2 eV narrower than the measured one (mostly at low temperature); outside the nitrides the bowing was on average 0.1 eV off, and usually too small; and six alloys' interaction parameters lay on average 0.03 eV from those fitted to phase diagrams, usually above."}, "notes": ["The gap with spin–orbit coupling is HSE06's, less the 0.12 eV that the coupling takes from the end members' gaps in r²SCAN+rVV10, in proportion.", "The distances are means over each shared site's 4 nearest atoms.", "The formation energy is relative to hcp Mg, hcp Zn and trigonal Se."], "values": {"band_gap_eV": 2.97, "band_gap_with_spin_orbit_eV": 2.85, "gap_type": "direct", "valence_top_at": "Γ", "conduction_bottom_at": "Γ", "bowing_at_this_x_eV": 0.38, "end_members_gaps_in_this_structure_eV": {"MgSe": 3.67, "ZnSe": 2.48}, "mixing_energy_meV_per_atom": 13.9, "interaction_parameter_eV_per_shared_site": 0.111, "formation_energy_eV_per_atom": -1.118, "density_g_per_cm3": 4.27, "volume_Å3_per_atom": 24.15, "volume_above_vegards_law_percent": 0.0, "mean_nearest_neighbour_distances_Å": {"Mg–Se": 2.55, "Zn–Se": 2.46}}, "structure": {"cell": {"a": 5.781}, "sites": [[{"Mg": 0.489, "Zn": 0.511}, "4a", 0, 0, 0], ["Se", "4c", 0.25, 0.25, 0.25]], "relaxed_in": "r²SCAN+rVV10", "starting_structure": "one between the relaxed MgSe and ZnSe, both begun in the structure of MgSe, which is a calculated one from the Open Quantum Materials Database"}, "ground_state": {"method": "r²SCAN+rVV10", "program": "dft", "energy_above_hull_meV_per_atom": 25}, "notes_on_the_results": {"notes": ["Among measured and predicted phases the hull is of ZnSe (F-43m) and MgSe (Fm-3m), and lies 11 meV per atom below the end members in this structure, from which the mixing energy is taken.", "The structure is the supercell's average, in MgSe's symmetry, and the atoms lie up to 0.15 Å from its sites. A learned potential took the relaxation's first steps, and DFT finished it."]}, "run_times": {"this_property": ["r²SCAN+rVV10 single point, 2 runs (2 atoms): 4 s (6×6×6 k-mesh, spin-polarised) and 6 s (9×9×9 k-mesh) on 4 vCPUs (Intel Xeon).", "r²SCAN+rVV10 relaxation (2 atoms, 6×6×6 k-mesh, 4 steps): 7 s on 4 vCPUs (Intel Xeon).", "r²SCAN+rVV10 single point with band energies, 2 runs (2 atoms, 6×6×6 k-mesh): 3 s (bands at 2 k-points) and 4 s (bands at 45 k-points) on 4 vCPUs (AMD EPYC).", "The learned potential PET-MAD, first guess at the structure, which DFT may not use (2 atoms): 11 s on 4 vCPUs (AMD EPYC).", "r²SCAN+rVV10 single point, 4 runs (2 atoms): from 5 s (6×6×6 k-mesh, spin-polarised) to 10 s (360 k-points) on 4 vCPUs (AMD EPYC), summing to 28 s.", "r²SCAN+rVV10 relaxation (2 atoms, 6×6×6 k-mesh, 4 steps): 7 s on 4 vCPUs (AMD EPYC).", "r²SCAN+rVV10 relaxation (90 atoms, 2×2×2 k-mesh, 4 steps): 2.1 min on 16 vCPUs (AMD EPYC).", "r²SCAN+rVV10 single point with band energies, 4 runs (2 atoms): from 5 s (6×6×6 k-mesh, bands at 68 k-points) to 6 s (45 k-points, bands at 3 k-points) on 4 vCPUs (AMD EPYC), summing to 22 s.", "r²SCAN+rVV10 single point with band energies (90 atoms, 1 k-point, bands at 1 k-point): 30 s on 16 vCPUs (AMD EPYC).", "The learned potential PET-MAD, relaxations of the shaken end members, with the choice of their supercell (90 atoms): 66 s on 4 vCPUs (AMD EPYC).", "HSE06 single point with band energies, 4 runs (2 atoms, bands at 3 k-points): from 7 s (5×5×5 k-mesh) to 9 s (45 k-points) on 16 vCPUs (AMD EPYC), summing to 31 s.", "icet and the learned potential PET-MAD, search for a special quasirandom structure, and its relaxation to start DFT from (90 atoms): 49 s on 4 vCPUs (AMD EPYC).", "r²SCAN+rVV10+SOC single point with band energies, 2 runs (2 atoms, 45 k-points, bands at 3 k-points): 8 to 9 s each on 4 vCPUs (AMD EPYC).", "HSE06 single point with unfolded bands (90 atoms, 1 k-point, bands at 1 k-point): 13 min on 32 vCPUs (AMD EPYC).", "Together these used 7.8 vCPU-hours.", "Its runs, timed or not, include those on its pure end members."]}}